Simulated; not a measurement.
{"formula": "Mn2ZrGe4O12", "space_group": "P4/nbm", "property": "band gap", "method": {"name": "HSE06, without phonons or spin–orbit coupling", "program": "dft", "known_error": "In our tests on eight chalcogenides of divalent manganese, HSE06 missed the measured gap by 0.3 eV on average, and was about 1 eV too narrow in the one oxide."}, "notes": ["Excitations within a partly filled d shell can absorb light far below this gap.", "The remaining notes are on the crystal's structure and ground state.", "r²SCAN+U can choose the wrong magnetic order, or give one to a crystal that really has none."], "structure": {"origin_choice": 2, "cell": {"a": 9.684, "c": 4.866}, "sites": [["Mn", "4e", 0, 0, 0], ["Zr", "2a", 0.25, 0.25, 0], ["Ge", "8l", 0.5165, 0.25, 0.5], ["O", "8m", 0.1264, 0.8736, 0.3361], ["O", "16n", 0.073, 0.1683, 0.2374]], "relaxed_in": "r²SCAN+U (U = 1.7 eV on Mn)", "starting_structure": "a calculated one from the Open Quantum Materials Database"}, "values": {"band_gap_eV": 3.39, "gap_type": "direct", "valence_top_at": "Γ", "conduction_bottom_at": "Γ", "least_direct_gap_eV": 3.39, "sizes_of_the_largest_moments_within_atomic_spheres_μB": {"Mn": 4.23}}, "ground_state": {"method": "r²SCAN+U", "program": "dft", "energy_above_hull_meV_per_atom": 0, "band_gap_eV": 2.37, "magnetic_order": "antiferromagnetic"}, "run_times": {"this_property": ["HSE06 single point with band energies (38 atoms, 45 k-points, bands at 6 k-points, spin-polarised): 85 s on 32 vCPUs (AMD EPYC)."]}}